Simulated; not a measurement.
{"material": "amorphous Si₉₄Ge₆ oxide", "nominal_atomic_percent": {"Ge": 2.0, "O": 66.67, "Si": 31.33}, "how_its_cells_were_made": "The learned potential PET-MAD-S 1.6 cooled 6 melts of about 99 atoms (starting temperature 4200 to 4500 K) at 92 to 99 K/ps, with its pressure corrected to DFT's, to 45% of their starting temperature, and then to 300 K in a few ps. VASP, in r²SCAN+rVV10 without spin, then relaxed each glass's atoms and volume at 0 K. Springs kept the hot anions from pairing. So fast a quench leaves more disorder than a real glass has, and the composition may really crystallise or unmix.", "cell": "Number 2 of 6. One cell's values scatter about the glass's.", "atoms_in_the_cell": {"Ge": 2, "O": 66, "Si": 31}, "structure": {"method": "A learned potential's quench, last relaxed in r²SCAN+rVV10 by our DFT code.", "cubic_cell_side_angstrom": 11.351, "positions_angstrom": {"Ge": [[3.87, 11.03, 7.25], [1.34, 9.83, 0.68]], "O": [[8.41, 3.86, 0.87], [1.72, 8.42, 11.09], [1.1, 7.86, 8.2], [6.13, 1.38, 9.9], [7.03, 3.12, 5.17], [3.17, 1.21, 6.88], [6.46, 5.64, 1.17], [4.47, 5.92, 5.81], [4.14, 10.83, 3.61], [3.75, 1.9, 10.99], [8.65, 1.87, 3.42], [0.65, 6.0, 10.53], [8.47, 1.04, 5.98], [5.0, 10.51, 6.05], [1.63, 6.48, 1.54], [3.75, 7.95, 7.42], [5.94, 3.18, 0.46], [0.39, 5.38, 7.48], [6.67, 4.22, 7.57], [10.09, 4.2, 9.73], [10.26, 11.18, 3.29], [1.95, 3.52, 6.7], [4.79, 10.84, 8.7], [5.94, 6.17, 3.72], [2.95, 3.74, 1.44], [1.61, 4.42, 3.37], [7.49, 7.8, 2.41], [0.36, 9.3, 2.02], [6.55, 10.23, 10.54], [3.15, 5.54, 8.11], [0.39, 10.99, 11.14], [9.73, 5.96, 0.35], [5.48, 9.31, 1.51], [4.8, 4.34, 9.6], [5.64, 6.4, 8.24], [4.54, 3.32, 6.25], [1.54, 11.08, 3.55], [3.19, 6.26, 10.67], [2.4, 10.11, 7.46], [6.32, 1.7, 7.21], [10.68, 7.39, 6.32], [7.59, 10.39, 1.75], [10.64, 4.46, 2.41], [6.37, 0.75, 4.33], [7.53, 11.16, 8.3], [11.14, 9.2, 4.54], [2.71, 2.46, 4.52], [3.24, 1.59, 2.4], [2.78, 10.6, 1.3], [0.59, 6.72, 3.96], [11.28, 2.22, 3.4], [8.64, 2.23, 8.42], [5.59, 0.62, 0.96], [10.16, 1.37, 1.17], [10.12, 6.75, 8.99], [10.65, 1.65, 9.93], [4.32, 4.14, 3.59], [6.37, 9.51, 4.07], [1.82, 8.12, 5.74], [10.95, 2.9, 7.58], [8.45, 5.56, 2.82], [7.2, 4.93, 10.09], [11.13, 4.12, 5.22], [1.18, 2.1, 0.38], [3.25, 6.48, 3.59], [2.31, 3.86, 10.17]], "Si": [[6.98, 4.38, 0.28], [11.21, 6.87, 7.78], [1.8, 6.82, 11.31], [6.77, 9.2, 2.55], [10.05, 1.34, 2.79], [2.93, 0.04, 2.73], [3.31, 5.0, 9.63], [7.85, 1.18, 7.49], [0.42, 3.97, 6.72], [6.1, 3.14, 6.51], [0.08, 3.8, 3.66], [4.5, 5.63, 4.2], [3.1, 2.6, 6.06], [6.24, 11.22, 9.3], [4.27, 6.44, 7.34], [7.66, 1.67, 4.69], [6.12, 4.98, 8.89], [0.35, 7.83, 5.13], [2.56, 2.89, 0.12], [7.03, 6.27, 2.55], [2.25, 8.52, 7.25], [10.43, 5.71, 10.24], [0.18, 10.21, 3.36], [6.28, 10.53, 0.75], [10.08, 2.78, 8.94], [11.27, 1.18, 11.34], [3.13, 3.13, 3.02], [1.79, 6.09, 3.07], [5.33, 1.81, 11.25], [9.35, 4.97, 1.61], [5.46, 10.77, 4.53]]}}, "density": {"method": "The volume that VASP's r²SCAN+rVV10 gave after the learned potential's quench.", "known_error": "It was 4% from the measured density (root mean square) in 45 oxide glasses and dense films.", "g_per_cm3": 2.35}, "thermal_conductivity": {"method": "Calculated by the harmonic theory of Allen and Feldman, in r²SCAN+rVV10 without spin, by our plane-wave PAW DFT code. That relaxed the cell's atoms again at its volume, to 0.003 eV/Å, and found its force constants by perturbation theory, at 500 eV and Γ. They were interpolated to 4×4×4 wavevectors, with the long-ranged forces of the Born charges. A mode's diffusivity sums its couplings to the others by the heat flux, and we gave that sum's delta function a Gaussian's standard deviation of 1.5 meV, which is four spacings of the lower half of the modes. The modes have Bose–Einstein statistics, and the structure is frozen at every temperature. Anharmonicity, the long free paths of sound waves, any electrons' heat and a film's interfaces are left out.", "known_error": "It usually reads low, and it failed its check on films. For about 55 bulk oxide glasses at room temperature, it gave a median 0.8 of the measured value, and 0.65 to 1.1 for eight in ten. About a quarter of those were measured as diffusivities, which we multiplied by our own heat capacities. For 19 oxide and nitride films the median was 0.8 too, but that range was 0.5 to 1.6, and it predicted the changes between one laboratory's films no better than assuming none. In–Zn and In–Ga–Zn oxides read 0.45 to 0.75, and no oxide of Hf or Zr could be checked. Other temperatures are nearly unchecked, and the cold values can be much lower still, as Si₃N₄'s was at 100 K.", "at_300_k_w_per_m_k": 0.82, "along_x_y_and_z_at_300_k_w_per_m_k": [0.701, 0.755, 1.01], "by_temperature_w_per_m_k": {"100 K": 0.408, "150 K": 0.568, "200 K": 0.678, "250 K": 0.759, "300 K": 0.82, "400 K": 0.906, "500 K": 0.961, "600 K": 0.998}}, "dielectric_response": {"method": "Perturbation theory in r²SCAN+rVV10 by our DFT code, on a shifted 2×2×2 mesh, with the ions' part from the harmonic modes at Γ. One soft mode can dominate that part in a cell.", "known_error": "These weren't themselves checked against measurements. In 356 oxide cells both constants were a median 2% above those of a method in VASP, whose static constant erred by about 25% against measured oxides. That one was 1.6 to 1.8 times too high for five of nine films with much La or Zr, and only 0.4 to 0.6 of the four highest measured constants, those of Nb₂O₅, SrTa₂O₆, LaLuO₃ and a bismuth borate.", "electronic_dielectric_constant": 2.18, "static_dielectric_constant": 3.94, "mean_born_charges_e": {"Ge": 3.21, "O": -1.59, "Si": 3.18}}, "run_times": ["r²SCAN+rVV10 relaxation, perturbation theory with a field and Allen–Feldman sums in our DFT code (99 atoms): 406 s on 16 vCPUs (AMD EPYC)."]}